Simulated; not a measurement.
{"reaction": "V(NEt2)4 + NH3 → V(NH2)(NEt2)3 + HNEt2", "what": "Exchange of NEt2 in tetrakis(diethylamido)vanadium with NH3, in the gas", "ligands": {"NEt2": "diethylamido", "NH2": "amido"}, "about": "Each species is calculated as one uncharged molecule in vacuum, in its lowest form found, whatever its form in a real solid, liquid or vapour. Molecules are chosen to fill series, and some have never been made.", "series": ["Exchange of NEt2 in M(NEt2)4 with NH3, in the gas", "Exchange of X in VX4 with NH3, in the gas"], "method": {"program": "The DFT code, in Gaussian basis sets, with all electrons and scalar relativity (X2C).", "structures": "Shapes, conformers and spins were searched with the learned potential OrbMol-v2. The lowest few of each spin were then relaxed in PBE0-D3(BJ), which also gave the harmonic vibrations. That used x2c-TZVPPall on C and H, and the energies' basis on other atoms.", "energies": "Single points on those structures, each with a search for lower electronic states, in x2c-TZVPPall (quadruple zeta from K on) with added diffuse functions, and with no counterpoise correction. Open shells are unrestricted, and so is a singlet where that lowers it. Each species has the spin that is lowest in ωB97M-V, which is the main method. ωB97M(2) is a double hybrid. Its second-order term can fail badly for a partly filled d shell, above all in the first row.", "thermal_terms": "An ideal gas at 1 bar, of rigid rotors with PBE0-D3(BJ)'s unscaled harmonic vibrations. The entropy of modes under about 100 cm⁻¹ is damped by Grimme's formula. Only one conformer counts, so entropies and free energies of floppy molecules are rough. All the methods share these terms, and the spin–orbit shift.", "charges_and_bond_orders": "Intrinsic charges and spin populations come from the DFT code's own form of intrinsic atomic orbitals, and bond orders are Wiberg–Mayer indices in similar orbitals.", "spin_orbit_coupling": "Only degenerate radicals' first-order lowering is counted, from their PBE0 orbitals, or for a free atom from the DFT code's built-in PBE atom."}, "check_against_measurements": "This reaction counts as unchecked, as the check had too few cases like it. On 30 measured exchange enthalpies (nearly all the mean, per ligand, of replacing all of a centre's halides, methyls or hydrides with HF or water), ωB97M-V is off by a mean of 5 kJ/mol (11%), and passes the marks that were set beforehand.", "check_of_the_search": "Of 139 random reactions that were searched again, with 2.5 times the effort and other random starts, 0 of 263 species and 2 of 32 saddles came out over 4 kJ/mol lower. The largest fall in a barrier was 41 kJ/mol (13%). The reaction enthalpies moved by a mean of 0.1 kJ/mol (0.04%). That leaves out 1 whose repeat hadn't ended.", "products_less_reactants": {"enthalpy_at_298_K_kJ_per_mol": {"ωB97M-V": 11.4, "PBE0-D3(BJ)": 12.4, "r²SCAN-D4": 11.3, "ωB97M(2)": 16.2}, "agreement": "The 4 values agree on its sign. They span 5 kJ/mol, or 42% of ωB97M-V's.", "its_parts_kJ_per_mol": {"ωB97M-V electronic energy": 12.1, "spin–orbit shift": 0.0, "PBE0-D3(BJ) zero-point energy": 2.6, "heating to 298 K": -3.3}, "PBE0-D3(BJ)_entropy_at_298_K_J_per_mol_K": 45, "ωB97M-V_Gibbs_energy_at_1_bar_kJ_per_mol": {"298 K": -2, "500 K": -13, "700 K": -24}, "D3(BJ)_dispersion's_part_of_PBE0's_value_kJ_per_mol": 24.6}, "barrier": {"path": "One step, in the reactant's spin, in which one molecule of the co-reactant binds to the centre, and passes a hydrogen to the leaving ligand's donor atom. No other mechanism was searched, and one may be faster. Any complex of the two reactants isn't calculated here. Where a Lewis acid meets a base such as NH3 or H2O, the barrier from their complex can be higher by 100 kJ/mol or more.", "search": "It's the lowest found in 48 tries with the learned potential OrbMol-v2, refined in PBE0-D3(BJ). Only the potential's own saddle, which lies close by, was followed downhill to both sides.", "check_against_measurements": "This kind of step is unchecked, as the check had no such case. A check on 9 measured activation energies (of β-hydride elimination from alkyls of B, Al and Ga, and of the decay of SiH4, Si2H6 and GeH4) missed its marks, as only 5 gave a saddle in PBE0. With ωB97M-V added for such saddles, 9 of the same cases give one, and ωB97M-V is off by a mean of 10 kJ/mol (6.3%), and most on Si2H6, whose saddle lies under its products. Its changes between like molecules are 83% off, and too few are clear for a verdict.", "from_the_separate_reactants_to_the_saddle_without_tunnelling": {"enthalpy_at_298_K_kJ_per_mol": {"ωB97M-V": 75.9, "PBE0-D3(BJ)": 72.9, "r²SCAN-D4": 67.7, "ωB97M(2)": 69.1}, "agreement": "The 4 values agree on its sign. They span 8 kJ/mol, or 11% of ωB97M-V's.", "its_parts_kJ_per_mol": {"ωB97M-V electronic energy": 82.0, "spin–orbit shift": 0.0, "PBE0-D3(BJ) zero-point energy": 0.8, "heating to 298 K": -6.9}, "PBE0-D3(BJ)_entropy_at_298_K_J_per_mol_K": -182, "ωB97M-V_Gibbs_energy_at_1_bar_kJ_per_mol": {"298 K": 130, "500 K": 165, "700 K": 198}, "D3(BJ)_dispersion's_part_of_PBE0's_value_kJ_per_mol": -23.2}, "saddle_in_PBE0-D3(BJ)": {"imaginary_wavenumber_cm⁻¹": 1094, "breaking": [{"bond": "N–H", "length_Å": 1.327, "order": 0.41}, {"bond": "V–N", "length_Å": 2.157, "order": 0.42}], "forming": [{"bond": "N–H", "length_Å": 1.24, "order": 0.46}, {"bond": "V–N", "length_Å": 2.21, "order": 0.34}], "moving_hydrogen's_intrinsic_charge_e": 0.28, "centre's_intrinsic_charge_e": 1.32, "atoms_Å": "V 0.000 0.000 0.000; C 3.542 -1.855 -0.194; C 2.542 -1.217 0.759; N 1.855 -0.063 0.214; C 2.757 1.000 -0.195; C 3.646 1.526 0.923; H 3.067 -2.091 -1.149; H 4.397 -1.207 -0.395; H 3.927 -2.783 0.234; H 1.793 -1.957 1.033; H 3.058 -0.953 1.693; H 3.397 0.666 -1.023; H 2.154 1.818 -0.586; H 3.055 1.829 1.790; H 4.370 0.781 1.259; H 4.208 2.394 0.574; C 0.123 -3.762 -1.193; C -0.562 -2.868 -0.170; N -0.854 -1.531 -0.652; C -1.766 -1.528 -1.785; C -3.085 -2.247 -1.542; H 0.391 -4.718 -0.737; H 1.037 -3.291 -1.561; H -0.516 -3.974 -2.052; H -1.484 -3.357 0.174; H 0.069 -2.778 0.712; H -1.282 -1.974 -2.666; H -1.970 -0.492 -2.046; H -3.579 -1.867 -0.646; H -2.957 -3.324 -1.427; H -3.752 -2.087 -2.392; C -0.295 3.117 3.009; C -0.109 2.582 1.596; N -0.970 1.460 1.256; C -2.376 1.820 1.244; C -3.252 0.720 0.687; H -1.285 3.551 3.156; H -0.163 2.319 3.742; H 0.441 3.897 3.217; H 0.928 2.257 1.482; H -0.255 3.399 0.876; H -2.526 2.737 0.654; H -2.714 2.063 2.260; H -3.110 -0.212 1.236; H -4.306 0.997 0.756; H -3.021 0.529 -0.362; C 0.215 3.454 -2.117; C -0.707 2.278 -1.818; N -0.029 1.022 -1.586; C 0.743 0.558 -2.727; C 0.023 0.557 -4.070; H 0.910 3.624 -1.293; H -0.370 4.366 -2.257; H 0.801 3.295 -3.024; H -1.301 2.512 -0.937; H -1.424 2.178 -2.646; H 1.078 -0.458 -2.504; H 1.658 1.157 -2.835; H 0.663 0.093 -4.824; H -0.209 1.565 -4.416; H -0.908 -0.008 -4.028; N -0.233 -0.747 2.067; H -0.729 0.480 1.977; H -0.904 -1.473 2.283; H 0.569 -0.881 2.668"}}, "rates": {"method": "Transition-state theory for this one path, with no tunnelling or recrossing, for a free precursor molecule in 100 Pa of the co-reactant. It's capped where the step or its reverse would outrun the collisions of hard spheres 5 Å across. Where the two bind by over about 90 kJ/mol, most of the precursor can be held as their complex, and reacts more slowly than this. It's the forward rate alone, in the high-pressure limit, so a small molecule at a reactor's pressure can be far slower, and a surface far faster. The rates aren't checked against measurements, and an error of 10 kJ/mol changes one 8-fold at 300 °C. The methods share their entropies, whose error can be tenfold too, and isn't in the spread.", "200 °C": {"log10_of_the_rate_per_s": {"ωB97M-V": -7.7, "PBE0-D3(BJ)": -7.4, "r²SCAN-D4": -6.8, "ωB97M(2)": -6.9}, "spread_across_methods_in_powers_of_ten": 0.9, "in_ωB97M-V": {"set_by": "the saddle", "ΔH_kJ_per_mol": 76, "log10_of_the_prefactor_of_exp(−ΔH/RT)_per_s": 0.7}}, "300 °C": {"log10_of_the_rate_per_s": {"ωB97M-V": -6.1, "PBE0-D3(BJ)": -5.8, "r²SCAN-D4": -5.3, "ωB97M(2)": -5.4}, "spread_across_methods_in_powers_of_ten": 0.7, "in_ωB97M-V": {"set_by": "the saddle", "ΔH_kJ_per_mol": 77, "log10_of_the_prefactor_of_exp(−ΔH/RT)_per_s": 1.0}}, "400 °C": {"log10_of_the_rate_per_s": {"ωB97M-V": -4.9, "PBE0-D3(BJ)": -4.7, "r²SCAN-D4": -4.3, "ωB97M(2)": -4.4}, "spread_across_methods_in_powers_of_ten": 0.6, "in_ωB97M-V": {"set_by": "the saddle", "ΔH_kJ_per_mol": 78, "log10_of_the_prefactor_of_exp(−ΔH/RT)_per_s": 1.2}}}, "species": [{"species": "V(NEt2)4", "name": "tetrakis(diethylamido)vanadium", "formula": "C16H40N4V", "spin": "doublet", "⟨S²⟩_in_ωB97M-V": 0.765, "starts_relaxed": {"by the learned potential": 96, "by DFT, until clearly higher": 2}, "in_PBE0-D3(BJ)": {"bonds_to_the_centre": [{"ligand": "NEt2", "count": 4, "distances_Å": {"V–N": 1.863}, "bond_order": 0.93, "relaxed_force_constant_N_per_m": 311, "ligand's_intrinsic_charge_e": -0.33}], "angles_degrees": {"N–V–N": [109, 111]}, "centre's_charge_e": {"intrinsic": 1.28, "Bader": 1.95}, "centre's_intrinsic_spin_population": 1.17, "dipole_moment_D": 0.05, "highest_filled_level_eV": -5.58, "orbital_gap_eV": 4.99, "zero_point_energy_kJ_per_mol": 1460.7, "entropy_at_298_K_J_per_mol_K": 792, "strongest_harmonic_infrared_bands_[cm⁻¹,km/mol]": [[1043, 311], [1397, 184], [2987, 290], [3048, 253], [3124, 386]], "atoms_Å": "V 0.000 0.000 0.000; C 3.569 -0.711 -1.139; C 2.658 -1.115 0.011; N 1.791 -0.064 0.508; C 2.470 1.081 1.078; C 3.211 0.774 2.372; H 2.981 -0.334 -1.977; H 4.280 0.065 -0.848; H 4.146 -1.572 -1.483; H 2.023 -1.939 -0.323; H 3.268 -1.522 0.830; H 3.175 1.524 0.360; H 1.719 1.850 1.271; H 2.532 0.352 3.115; H 4.024 0.063 2.217; H 3.647 1.686 2.786; C 0.079 -4.061 0.378; C -0.248 -2.716 1.011; N -0.704 -1.722 0.061; C -1.936 -2.044 -0.631; C -3.095 -2.446 0.270; H 0.478 -4.748 1.127; H 0.822 -3.947 -0.414; H -0.806 -4.528 -0.061; H -0.988 -2.868 1.809; H 0.645 -2.324 1.503; H -1.766 -2.845 -1.366; H -2.226 -1.166 -1.215; H -3.254 -1.703 1.053; H -2.922 -3.409 0.753; H -4.014 -2.531 -0.314; C -0.471 2.332 3.291; C -0.725 1.012 2.576; N -0.926 1.140 1.147; C -2.067 1.937 0.746; C -3.413 1.466 1.276; H 0.376 2.859 2.848; H -1.339 2.992 3.243; H -0.250 2.155 4.345; H -1.578 0.507 3.051; H 0.134 0.353 2.733; H -2.103 1.940 -0.346; H -1.917 2.984 1.046; H -3.461 1.500 2.366; H -4.212 2.105 0.893; H -3.618 0.442 0.961; C 1.448 2.414 -2.581; C 0.092 2.064 -1.984; N -0.125 0.652 -1.737; C -0.057 -0.203 -2.903; C -1.162 0.056 -3.917; H 2.253 2.045 -1.944; H 1.551 3.497 -2.672; H 1.581 1.988 -3.577; H -0.013 2.588 -1.030; H -0.701 2.464 -2.631; H -0.121 -1.239 -2.562; H 0.917 -0.113 -3.406; H -1.102 -0.662 -4.737; H -1.090 1.056 -4.350; H -2.144 -0.037 -3.449"}}, {"species": "NH3", "name": "ammonia", "formula": "H3N", "smiles": "N", "spin": "singlet"}, {"species": "V(NH2)(NEt2)3", "name": "amidotris(diethylamido)vanadium", "formula": "C12H32N4V", "spin": "doublet", "⟨S²⟩_in_ωB97M-V": 0.765, "starts_relaxed": {"by the learned potential": 56, "by DFT, until clearly higher": 2}, "in_PBE0-D3(BJ)": {"bonds_to_the_centre": [{"ligand": "NH2", "count": 1, "distances_Å": {"V–N": 1.87}, "bond_order": 0.95, "relaxed_force_constant_N_per_m": 297, "ligand's_intrinsic_charge_e": -0.39}, {"ligand": "NEt2", "count": 3, "distances_Å": {"V–N": 1.857}, "bond_order": 0.95, "relaxed_force_constant_N_per_m": 320, "ligand's_intrinsic_charge_e": -0.31}], "angles_degrees": {"N–V–N": [108, 110, 111, 112]}, "centre's_charge_e": {"intrinsic": 1.3, "Bader": 1.96}, "centre's_intrinsic_spin_population": 1.17, "dipole_moment_D": 0.35, "highest_filled_level_eV": -5.67, "orbital_gap_eV": 5.0, "zero_point_energy_kJ_per_mol": 1161.5, "entropy_at_298_K_J_per_mol_K": 697, "strongest_harmonic_infrared_bands_[cm⁻¹,km/mol]": [[912, 156], [1041, 222], [2999, 208], [3047, 194], [3123, 292]], "atoms_Å": "V 0.000 0.000 0.000; N -1.511 0.859 -0.690; H -2.301 1.130 -0.120; H -1.473 1.459 -1.503; C 0.245 -2.898 -2.388; C 0.254 -1.379 -2.497; N 0.961 -0.699 -1.427; C 2.385 -0.959 -1.362; C 3.165 -0.413 -2.550; H -0.358 -3.331 -3.188; H 1.248 -3.322 -2.467; H -0.177 -3.209 -1.430; H -0.777 -1.017 -2.493; H 0.672 -1.087 -3.469; H 2.767 -0.506 -0.444; H 2.586 -2.036 -1.270; H 2.880 -0.902 -3.483; H 4.235 -0.575 -2.406; H 2.992 0.659 -2.667; C 1.033 -3.199 1.612; C 0.296 -1.967 2.122; N -0.571 -1.346 1.142; C -1.808 -2.062 0.891; C -2.867 -1.804 1.954; H 1.661 -3.624 2.399; H 1.669 -2.938 0.766; H 0.342 -3.978 1.284; H -0.283 -2.234 3.016; H 1.034 -1.229 2.448; H -2.200 -1.750 -0.080; H -1.624 -3.142 0.814; H -2.521 -2.101 2.945; H -3.117 -0.742 1.990; H -3.779 -2.365 1.737; C 1.440 3.519 0.196; C 1.950 2.087 0.268; N 1.071 1.165 0.962; C 0.776 1.511 2.339; C 1.999 1.518 3.244; H 2.102 4.125 -0.426; H 1.394 3.988 1.180; H 0.438 3.545 -0.238; H 2.086 1.712 -0.749; H 2.948 2.079 0.727; H 0.279 2.489 2.400; H 0.053 0.784 2.717; H 1.703 1.700 4.279; H 2.709 2.298 2.964; H 2.520 0.559 3.200"}}, {"species": "HNEt2", "name": "diethylamine", "formula": "C4H11N", "smiles": "CCNCC", "spin": "singlet"}], "run_times": ["search over shapes, conformers and spins, with the learned potential OrbMol-v2, 4 runs (4 to 61 atoms): 11 to 2,067 s each on 4 vCPUs (AMD EPYC).", "PBE0-D3(BJ) relaxations and vibrations, in the DFT code, 2 runs (49 to 61 atoms): 1,346 to 2,121 s each on 32 vCPUs (AMD EPYC).", "single points in four functionals, with PBE0's charges and bond orders, in the DFT code, 3 runs (49 to 65 atoms): 423 to 965 s each on 32 vCPUs (AMD EPYC).", "PBE0-D3(BJ) relaxations and vibrations, in the DFT code, 2 runs (4 to 16 atoms): 7 to 40 s each on 4 vCPUs (AMD EPYC).", "single points in four functionals, with PBE0's charges and bond orders, in the DFT code, 2 runs (4 to 16 atoms): 15 to 66 s each on 4 vCPUs (AMD EPYC).", "search for the saddle point, with the learned potential OrbMol-v2 (65 atoms): 5,994 s on 4 vCPUs (AMD EPYC).", "PBE0-D3(BJ) saddle search and vibrations, in the DFT code (65 atoms): 2,117 s on 32 vCPUs (AMD EPYC)."]}